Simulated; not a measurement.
{"formula": "MgZnTe2", "space_group": "Pmn2_1", "property": "infrared spectrum", "method": {"name": "r²SCAN+rVV10, from the harmonic vibrations at Γ and the Born charges, with the response to a field in r²SCAN", "program": "dft", "known_error": "In our tests of r²SCAN on 200 measured infrared and Raman lines of 41 crystals, half of the frequencies were within 1.6% and nine in ten within 7%, soft ones worst, but no intensity was compared with a measurement."}, "notes": ["By symmetry, the optical modes are 4A2, seen in Raman spectra alone; and 7A1 + 3B1 + 7B2, seen in both Raman and infrared spectra.", "Only a few kinds of bond are examined in naming a mode's motion, so it may also stretch others.", "The lines are at their harmonic, transverse frequencies. Stability away from Γ wasn't calculated. Intensities are areas, averaged over directions and for a mole of the formula as it's written. A relative one has the largest as 100, and is null where symmetry forbids the line. Brackets give the direction of the field that is absorbed. Only the main shares of the kinetic energy are given.", "The values leave out spin–orbit coupling.", "The remaining notes are on the crystal's structure and ground state.", "The gap in r²SCAN+rVV10 is typically 20 to 30% too narrow, by our tests.", "With spin–orbit coupling a gap in r²SCAN+rVV10 is usually too narrow, so it needn't be nearer the real one than the gap without."], "caution": "Some of these results are doubtful; see the notes after them.", "values": {"infrared_active_lines": 17, "strongest_line_cm-1": 254, "its_intensity_km_per_mol": 185, "total_intensity_km_per_mol": 813, "highest_polar_longitudinal_frequency_cm-1": 286, "lines": [{"frequency_cm-1": 46, "symmetry": "A2", "relative_intensity": null, "raman_active": true, "kinetic_energy": "Te 78%"}, {"frequency_cm-1": 47, "symmetry": "B1 (∥ a)", "relative_intensity": 0, "raman_active": true, "kinetic_energy": "Te 74%, Zn 17%"}, {"frequency_cm-1": 54, "symmetry": "A2", "relative_intensity": null, "raman_active": true, "kinetic_energy": "Te 60%, Zn 35%"}, {"frequency_cm-1": 55, "symmetry": "A1 (∥ c)", "relative_intensity": 0, "raman_active": true, "kinetic_energy": "Te 69%, Zn 22%"}, {"frequency_cm-1": 71, "symmetry": "A1 (∥ c)", "relative_intensity": 0, "raman_active": true, "kinetic_energy": "Te 67%, Zn 26%"}, {"frequency_cm-1": 72, "symmetry": "B2 (∥ b)", "relative_intensity": 0, "raman_active": true, "kinetic_energy": "Te 68%, Zn 23%"}, {"frequency_cm-1": 110, "symmetry": "A1 (∥ c)", "relative_intensity": 0, "raman_active": true, "kinetic_energy": "Te 87%"}, {"frequency_cm-1": 110, "symmetry": "B2 (∥ b)", "relative_intensity": 0, "raman_active": true, "kinetic_energy": "Te 87%"}, {"frequency_cm-1": 134, "symmetry": "B2 (∥ b)", "relative_intensity": 0, "raman_active": true, "kinetic_energy": "Te 98%"}, {"frequency_cm-1": 166, "symmetry": "A2", "relative_intensity": null, "raman_active": true, "kinetic_energy": "Zn 55%, Te 45%", "motion": "stretches Zn–Te"}, {"frequency_cm-1": 167, "symmetry": "B1 (∥ a)", "relative_intensity": 51, "raman_active": true, "kinetic_energy": "Zn 64%, Te 36%", "motion": "stretches Zn–Te"}, {"frequency_cm-1": 170, "symmetry": "B2 (∥ b)", "relative_intensity": 38, "raman_active": true, "kinetic_energy": "Zn 66%, Te 34%", "motion": "stretches Zn–Te"}, {"frequency_cm-1": 172, "symmetry": "A1 (∥ c)", "relative_intensity": 2, "raman_active": true, "kinetic_energy": "Zn 62%, Te 38%", "motion": "stretches Zn–Te"}, {"frequency_cm-1": 178, "symmetry": "A1 (∥ c)", "relative_intensity": 47, "raman_active": true, "kinetic_energy": "Zn 59%, Te 41%", "motion": "stretches Zn–Te"}, {"frequency_cm-1": 180, "symmetry": "B2 (∥ b)", "relative_intensity": 7, "raman_active": true, "kinetic_energy": "Zn 79%, Te 21%", "motion": "stretches Zn–Te"}, {"frequency_cm-1": 245, "symmetry": "A1 (∥ c)", "relative_intensity": 16, "raman_active": true, "kinetic_energy": "Mg 85%", "motion": "stretches Mg–Te"}, {"frequency_cm-1": 246, "symmetry": "A2", "relative_intensity": null, "raman_active": true, "kinetic_energy": "Mg 84%, Te 16%", "motion": "stretches Mg–Te"}, {"frequency_cm-1": 250, "symmetry": "B1 (∥ a)", "relative_intensity": 89, "raman_active": true, "kinetic_energy": "Mg 84%, Te 16%", "motion": "stretches Mg–Te"}, {"frequency_cm-1": 254, "symmetry": "B2 (∥ b)", "relative_intensity": 100, "raman_active": true, "kinetic_energy": "Mg 87%", "motion": "stretches Mg–Te"}, {"frequency_cm-1": 260, "symmetry": "A1 (∥ c)", "relative_intensity": 80, "raman_active": true, "kinetic_energy": "Mg 88%", "motion": "stretches Mg–Te"}, {"frequency_cm-1": 278, "symmetry": "B2 (∥ b)", "relative_intensity": 6, "raman_active": true, "kinetic_energy": "Mg 94%", "motion": "stretches Mg–Te"}]}, "structure": {"cell": {"a": 4.408, "b": 8.892, "c": 6.26}, "sites": [["Mg", "2a", 0, 0.1315, 0], ["Zn", "2a", 0, 0.6169, 0.0024], ["Te", "2a", 0, 0.3843, 0.2641], ["Te", "2a", 0, 0.8656, 0.2341]], "relaxed_in": "r²SCAN+rVV10", "starting_structure": "a calculated one from the Alexandria database"}, "ground_state": {"method": "r²SCAN+rVV10", "program": "dft", "energy_above_hull_meV_per_atom": 15, "magnetic_order": "none"}, "notes_on_the_results": {"notes": ["The second strongest line, at 250 cm⁻¹, is 89% as strong as the strongest, so a small error could make them change places.", "The Born charges, as means over directions and each element's atoms, are 1.93 for Mg, 2.01 for Zn and −1.97 for Te."]}, "run_times": {"this_property": ["r²SCAN+rVV10 finite-difference Γ-point phonons with their ground state (8 atoms, 72 k-points): 51 s on 16 vCPUs (AMD EPYC).", "r²SCAN DFPT permittivity and Born charges with their ground state (8 atoms, 72 k-points, 192-point k-mesh for the density and further k-points of its own for the field's response): 47 s on 16 vCPUs (AMD EPYC).", "Together these used 26 vCPU-minutes."]}}